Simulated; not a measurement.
{"formula": "FeSiO3", "space_group": "Pbca", "property": "relaxed structure and ground state", "method": {"name": "r²SCAN0", "program": "dft", "in_general": "The crystal is relaxed with density functional theory in a plane-wave PAW code, using r²SCAN0, a hybrid of r²SCAN with a quarter of exact exchange, with spin. DFT starts from a learned potential's guess (PET-MAD or PET-OMat) where that lies near the starting structure, and from the starting structure too where the guess goes far. A few collinear magnetic orders are tried wherever a moment survives, and the relaxation keeps the starting symmetry unless such an order lowers it. All this is at 0 K, for perfectly ordered crystals, without zero-point energy, spin–orbit coupling, a Hubbard U or long-range dispersion forces. Here r²SCAN relaxes each crystal first and searches its magnetic orders. r²SCAN0 then relaxes it again on a coarser k-mesh, and its energy is corrected to the usual mesh by the change that r²SCAN shows between the two. In HSE06, where we tested it, that leaves an error of about 2 meV per atom in an insulator, and up to 20 in a metal. Where both functionals give a crystal no moments and a gap of over 0.15 eV, and r²SCAN shows that the coarser mesh displaces its structure, that is corrected in the same way."}, "structure": {"cell": {"a": 5.228, "b": 18.357, "c": 9.032}, "sites": [["Fe", "8c", 0.1266, 0.1246, 0.1553], ["Fe", "8c", 0.1302, 0.1225, 0.5125], ["Si", "8c", 0.049, 0.7264, 0.6608], ["Si", "8c", 0.2146, 0.0262, 0.8337], ["O", "8c", 0.0377, 0.6864, 0.1584], ["O", "8c", 0.0548, 0.6861, 0.5041], ["O", "8c", 0.081, 0.5519, 0.7037], ["O", "8c", 0.1821, 0.197, 0.734], ["O", "8c", 0.1913, 0.5661, 0.9806], ["O", "8c", 0.2168, 0.5617, 0.3345]], "relaxed_in": "r²SCAN0", "starting_structure": "a measured one from the Crystallography Open Database", "before_relaxation": {"space_group": "Pbca", "cell": {"a": 5.239, "b": 18.417, "c": 9.073}, "sites": [["Fe", "8c", 0.1259, 0.1242, 0.1539], ["Fe", "8c", 0.1338, 0.1223, 0.5145], ["Si", "8c", 0.0486, 0.7276, 0.661], ["Si", "8c", 0.211, 0.0268, 0.8346], ["O", "8c", 0.039, 0.6847, 0.166], ["O", "8c", 0.06, 0.6881, 0.5039], ["O", "8c", 0.084, 0.5523, 0.7027], ["O", "8c", 0.182, 0.1977, 0.736], ["O", "8c", 0.193, 0.567, 0.9804], ["O", "8c", 0.215, 0.5611, 0.3374]]}}, "values": {"volume_Å3_per_atom": 10.83, "density_g_per_cm3": 4.04, "formation_energy_eV_per_atom": -2.623, "band_gap_eV": 4.32, "least_direct_gap_eV": 4.32, "magnetic_order": "antiferromagnetic", "net_spin_moment_μB_per_formula_unit": 0.0, "largest_atomic_spin_moment_μB": 3.51}, "measured": ["Measured at an unlisted temperature: a = 5.239 Å, b = 18.417 Å and c = 9.073 Å (Hugh-Jones et al., Physics and Chemistry of Minerals, 1997; COD 9006422). That crystal was made under high pressure. The relaxed volume is 1.0% smaller. In the measured cell, the relaxed fractional coordinates put every atom within 0.08 Å of its measured place."], "notes_on_the_results": {"notes": ["Relaxed FeSiO₃: space group Pbca, 80 atoms in the primitive cell, 10.83 Å³ per atom, 4.04 g/cm³", "Neighbours: Fe1 has 6 O at 2.06 to 2.20 Å [FeO₆ octahedron, angles 81 to 98°]. Fe2 has 6 O (4 at 1.97 to 2.13 and 2 at 2.44 to 2.63 Å) [1 more O at 3.08 Å]. Si1 and Si2 have 4 O at 1.59 to 1.66 Å [SiO₄ tetrahedron, angles 101 to 117°]. O1 and O6 have 1 Si at 1.60 to 1.61 Å and 3 Fe at 2.09 to 2.20 Å. O2 and O5 have 1 Si at 1.59 to 1.60 Å and 2 Fe at 1.97 to 2.13 Å. O3 and O4 have 2 Si at 1.63 to 1.66 Å (132 to 139° apart) and 1 Fe at 2.44 to 2.63 Å. The shortest Fe–Si distance is 2.87 Å, Fe–Fe 3.01 Å and Si–Si 3.02 Å.", "Formation energy: −2.623 eV per atom, from ferromagnetic bcc Fe (space group Im-3m), Si (space group Fd-3m) and O₂ molecules.", "Magnetism: antiferromagnetic, with no net moment. Spins are parallel out to 3.23 Å, and opposed in all of the Fe2–Fe2 pairs at 4.70 Å and in all of the Fe1–Fe2 pairs at 4.82 Å. The spins form alternating (010) layers, 4.6 Å apart. The moments within atomic spheres, whose radii are about 0.4 of each atom's shortest bond and so grow with it, are Fe1 ±3.51, Fe2 ±3.41, O1 ±0.08, O2 ±0.07, O5 ±0.06, O6 ±0.08 μB. r²SCAN searched the magnetic orders from 79 collinear starts, and its best with opposed spins was then relaxed in r²SCAN0, as were parallel spins. In r²SCAN0 it lies 1.1 meV per Fe below them. In r²SCAN itself, the best order with opposed spins lies 2.5 meV per Fe below parallel spins.", "r²SCAN had relaxed the crystal to 10.95 Å³ per atom.", "Band gap (r²SCAN0): 4.32 eV, direct, at Γ. On this structure r²SCAN's gap is 0.86 eV, and direct."]}, "run_times": {"this_calculation": ["The learned potential PET-OMat, first guess at the structure, which DFT may not use (80 atoms): 17 s on 4 vCPUs (AMD EPYC).", "r²SCAN single point, 86 runs (80 atoms): from 13 s (18 k-points, light settings) to 4.2 min (18 k-points, spin-polarised, light settings) on 16 vCPUs, summing to 1.7 h.", "r²SCAN single point, 2 runs (80 atoms, 4 k-points, spin-polarised): 76 to 97 s each on 4 vCPUs (Intel Xeon).", "r²SCAN relaxation (80 atoms, 24 k-points, spin-polarised, 10 steps): 2.7 min on 16 vCPUs (AMD EPYC).", "r²SCAN0 single point, 3 runs (80 atoms, spin-polarised): from 1.8 min to 6.6 min (both of those: 4 k-points) on 32 vCPUs (AMD EPYC), summing to 11 min.", "PBEsol+U single point, 4 runs (80 atoms, 6 k-points, spin-polarised): 82 s to 5.9 min each on 4 vCPUs, summing to 15 min.", "PBEsol+U search for the lowest filling of the orbitals, 2 runs (80 atoms, 6 k-points, spin-polarised, light settings): 4.0 to 4.7 min each on 16 vCPUs (AMD EPYC).", "r²SCAN0 single point, 2 runs (80 atoms, 4 k-points, spin-polarised): 9.7 to 18 min each on 32 vCPUs (AMD EPYC).", "r²SCAN0 relaxation, 2 runs (80 atoms, 4 k-points, spin-polarised, 6 steps): 4.0 to 5.3 min each on 32 vCPUs (AMD EPYC).", "r²SCAN single point with band energies, 2 runs (80 atoms, 40 k-points, spin-polarised): 2.8 min (bands at 5 k-points) and 5.7 min (bands at 72 k-points) on 16 vCPUs (AMD EPYC).", "Together these used 59 vCPU-hours."]}}